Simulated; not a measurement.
{"formula": "Ag5Zn4Ga2", "space_group": "C2/m", "property": "electric field gradients and quadrupole couplings", "method": {"name": "r²SCAN", "program": "dft", "known_error": "In our tests on 74 crystals, 83 quadrupole couplings of various elements lay typically 10% from the measured ones, and within 25% four times in five, though small ones can be far off."}, "caution": "Some of these results are doubtful; see the notes after them.", "structure": {"cell": {"a": 9.033, "b": 4.044, "c": 9.868, "beta": 103.78}, "sites": [["Ag", "2a", 0, 0, 0], ["Ag", "4i", 0.2795, 0, 0.9015], ["Ag", "4i", 0.3647, 0, 0.5524], ["Zn", "4i", 0.178, 0, 0.2716], ["Zn", "4i", 0.445, 0, 0.18], ["Ga", "4i", 0.0895, 0, 0.6397]], "relaxed_in": "r²SCAN", "starting_structure": "a calculated one from the Alexandria database"}, "values": {"sites": null}, "ground_state": {"method": "r²SCAN", "program": "dft", "energy_above_hull_meV_per_atom": 57, "magnetic_order": "none"}, "notes_on_the_results": {"notes": ["The gradients are for atoms at rest. Vzz is the tensor's principal value of largest size, in 10²¹ V/m², and η its asymmetry. C_Q is the size of eQVzz/h, for ⁶⁹Ga, which has spin 3/2 and Q = +171 mb (Stone, IAEA, INDC(NDS)-0833, 2021). A site's number counts its element's sites in the structure's order. None is given as a value, since a gradient at Ga didn't settle.", "The gradient at Ga didn't settle, since its Vzz of about −0.67 changes by 0.20 on a coarser mesh of k-points.", "Vzz at other sites: Ag1 +3.14, Ag2 +1.59, Ag3 +1.65, Zn1 +1.46, Zn2 +0.52.", "At another element's site that isn't called unsure, a coarser mesh of k-points may change the gradient by up to a quarter, or by 0.04 × 10²¹ V/m² where it is small."]}, "run_times": {"this_property": ["r²SCAN single point with electric field gradients, 2 runs (11 atoms): 23 s (540 k-points) and 36 s (1,200 k-points) on 16 vCPUs (Intel Xeon)."]}}